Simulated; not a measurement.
{"formula": "TiPdPtZn", "space_group": "F-43m", "property": "orbital make-up of the electronic states", "method": {"name": "r²SCAN, with Löwdin's projections of the states", "program": "our DFT code", "known_error": "In our tests on 61 crystals, our DFT code and VASP agreed within 0.05 eV on a centre and 1 point on a share nine times in ten, but another choice of orbitals often changes a share by 10 to 60% of itself, and typically moves a centre by 0.1 eV, or by 0.3 for an early metal's d and 0.7 for a metal's p."}, "notes": ["Our DFT code projects the states on free atoms' orbitals, made orthogonal by Löwdin's method, and our own script averages over energy, so counts and shares are approximate.", "A shell's centre is the mean energy of the middle 80% of its filled states, over all its element's atoms, and its marks are the means around their 10% and 90% points. Its count includes its share of the bonds, so a formally empty shell has one too.", "In our tests against measurement (in arXiv:1505.05245 and arXiv:2007.11150), r²SCAN put the d states of Zn and Cd 1.6 to 3.2 eV too high.", "Energies are from the Fermi level, and states are counted down to −12 eV, or −17 for Ti 3d and Zn 3d. A shell may have gaps between its marks, so its centre is a mean and needn't be a level. Weight in a distant band can pull a mark far out, and the centre too.", "Densities of states are of both spins, and are converged to about 5%, except beside narrow peaks and in dips. Those at the Fermi level are averaged over about 0.1 eV, so beside a steep edge they take in its tail.", "The rest of the states lies in shells that aren't named, such as most elements' outer s, or in no orbital, as between the atoms. Most metals' empty p shells aren't projected on, so their neighbours' counts and shares take in part of that weight.", "These states are calculated without spin–orbit coupling, which would split Pt 5d."], "values": {"filled_shells": {"Ti 3d": {"electrons_per_atom": 2.8, "centre_eV": -2.71, "lower_mark_eV": -5.6, "upper_mark_eV": -0.3}, "Pd 4d": {"electrons_per_atom": 9.3, "centre_eV": -3.71, "lower_mark_eV": -5.5, "upper_mark_eV": -2.1}, "Pt 5d": {"electrons_per_atom": 9.0, "centre_eV": -4.01, "lower_mark_eV": -5.8, "upper_mark_eV": -2.3}, "Zn 3d": {"electrons_per_atom": 10.0, "centre_eV": -7.52, "lower_mark_eV": -7.7, "upper_mark_eV": -6.6}}, "states_at_the_fermi_level_per_eV_per_atom": 0.67, "mean_states_per_eV_per_atom_in_ranges_from_the_fermi_level": {"−1.5 to 0 eV": 0.42, "−0.3 to 0 eV": 0.59, "0 to 0.3 eV": 0.72, "0 to 1.5 eV": 1.01}, "shares_at_the_fermi_level_percent": {"Ti 3d": 45, "Pt 5d": 15, "Pd 4d": 13, "the rest": 26}, "states_at_the_fermi_level_per_eV_per_atom_of_its_element": {"Ti 3d": 1.22, "Pd 4d": 0.35, "Pt 5d": 0.41, "Zn 3d": 0.007}}, "structure": {"cell": {"a": 6.185}, "sites": [["Ti", "4a", 0, 0, 0], ["Pd", "4c", 0.25, 0.25, 0.25], ["Pt", "4d", 0.75, 0.75, 0.75], ["Zn", "4b", 0.5, 0.5, 0.5]], "relaxed_in": "r²SCAN", "starting_structure": "a calculated one from the Alexandria database"}, "ground_state": {"method": "r²SCAN", "program": "our DFT code", "energy_above_hull_meV_per_atom": 53, "magnetic_order": "none"}, "notes_on_the_results": {"notes": ["Within 1.5 eV of the Fermi level the density of states, per eV and atom and averaged over about 0.1 eV, is highest (2.33) at +1.30 eV. It stays above half of that from +1.07 to +1.48 eV. Within 1.5 eV of the Fermi level it is lowest (0.16) at −1.05 eV."]}, "run_times": {"this_property": ["Our DFT code, r²SCAN single point with density of states (4 atoms, 10×10×10 k-mesh, 18×18×18 k-mesh for the density of states): 33 s on 4 vCPUs (Intel Xeon)."]}}